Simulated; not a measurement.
{"formula": "Mn2N", "space_group": "Pbcn", "property": "electric field gradients and quadrupole couplings", "method": {"name": "r²SCAN", "program": "dft", "known_error": "In our tests on 74 crystals, none a known magnet or with a U, 83 quadrupole couplings lay typically 10% from the measured ones, but small ones can be far off, and in four salts with nearly degenerate d orbitals Fe's Mössbauer splittings were mostly 1.6 to 3 times too large."}, "notes": ["The gradients are for atoms at rest. Vzz is the tensor's principal value of largest size. A coupling is the size of eQVzz/h, for the isotope's tabulated quadrupole moment Q (Stone, IAEA, INDC(NDS)-0833, 2021).", "The remaining notes are on the crystal's structure and ground state.", "r²SCAN can give a metal moments that are too large, or that the real one lacks, and can choose the wrong order.", "r²SCAN's large moments on Mn made several metals' volumes over 5% too large in our tests."], "caution": "Some of these results are doubtful; see the notes after them.", "structure": {"cell": {"a": 4.64, "b": 5.755, "c": 4.985}, "sites": [["Mn", "8d", 0.2473, 0.1255, 0.0874], ["N", "4c", 0, 0.3705, 0.25]], "relaxed_in": "r²SCAN", "starting_structure": "a calculated one from the Materials Project"}, "values": {"sites": {"Mn": {"Vzz_1e21_V_per_m2": -6.18, "asymmetry": 0.6, "isotope": "55Mn", "quadrupole_coupling_size_MHz": 49.3, "highest_NQR_line_MHz": 13.9}, "N": {"Vzz_1e21_V_per_m2": 0.8, "asymmetry": 0.44, "isotope": "14N", "quadrupole_coupling_size_MHz": 0.394, "highest_NQR_line_MHz": 0.339}}}, "ground_state": {"method": "r²SCAN", "program": "dft", "energy_above_hull_meV_per_atom": 38, "magnetic_order": "antiferromagnetic"}, "notes_on_the_results": {"notes": ["By Löwdin's projections, Mn's d orbitals hold 5.60 electrons, and dxy + dx²−y² − (dxz + dyz)/2 − dz² is −0.02, with z along the axis of Vzz. These counts move charge from anions to cations, so they compare only between sites with like neighbours, and to about 0.03 electron. A positive imbalance makes Vzz more positive, but uneven p orbitals, which aren't counted, often outweigh it.", "At N, a coarser mesh of k-points may change the gradient by up to a quarter, or by 0.04 × 10²¹ V/m² where it is small.", "The gradients are those of the magnetic state, whose order, uneven filling of the orbitals or slight distortion can give a site a gradient or an asymmetry that the structure's symmetry forbids. Where it makes a site's atoms differ, the largest is given. Vzz runs from −6.18 to +4.99 at Mn. An NQR line leaves out the hyperfine field of that order, which would split it.", "The remaining notes are on the crystal's structure and ground state.", "Another structure of this formula, one built by analogy in space group P4_2/mnm, lies 33 meV per atom below the crystal.", "A non-collinear magnetic order, of which none was calculated, is likely to be lower.", "In its magnetic order, a distortion strains the crystal by up to 0.3% and shifts atoms by up to 0.04 Å, which is averaged out in the structure that is given."]}, "run_times": {"this_property": ["r²SCAN single point with electric field gradients, 2 runs (24 atoms, spin-polarised): 2.5 min (336 k-points) and 4.7 min (720 k-points) on 16 vCPUs (Intel Xeon).", "r²SCAN single point (24 atoms, 336 k-points, spin-polarised): 2.9 min on 16 vCPUs (Intel Xeon).", "Together these used 2.7 vCPU-hours."]}}